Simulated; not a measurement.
{"formula": "Sr2Rh4PdSb3", "space_group": "P-4m2", "property": "Bader charges", "method": {"name": "r²SCAN, with Bader's analysis of the density", "program": "our DFT code", "known_error": "In our tests on over 100 crystals, our DFT code's and VASP's mean charges of an element differed by 0.01 e in the median, and by about 0.3 e at most, in perchlorates, where our DFT code's match a calculation with all the electrons."}, "notes": ["Sites are numbered by element in the order of the structure's list, and are given only where an element's atoms differ by 0.05 e or more.", "A Bader charge is not an oxidation state: in a salt it's usually smaller, and in an alloy it also counts how the atoms share the space.", "Our own script averages the atoms' charges, and gives any maximum of the density on a bond between two like atoms of a non-metal or metalloid to those atoms.", "Electrons between the atoms, as in an electride, count as an atom's unless the density has a maximum there.", "The values leave out spin–orbit coupling."], "structure": {"cell": {"a": 4.415, "c": 10.883}, "sites": [["Sr", "2g", 0, 0.5, 0.2588], ["Rh", "1a", 0, 0, 0], ["Rh", "1b", 0.5, 0.5, 0], ["Rh", "2g", 0, 0.5, 0.6321], ["Pd", "1c", 0.5, 0.5, 0.5], ["Sb", "1d", 0, 0, 0.5], ["Sb", "2g", 0, 0.5, 0.8681]], "relaxed_in": "r²SCAN", "starting_structure": "a calculated one from the Alexandria database"}, "values": {"mean_charges_e": {"Sr": 1.41, "Rh": -0.66, "Pd": -0.37, "Sb": 0.07}, "charges_of_unlike_sites_e": {"Rh1": -0.59, "Rh2": -0.58, "Rh3": -0.75, "Sb1": 0.11, "Sb2": 0.05}, "mean_basin_volumes_Å3": {"Sr": 18.2, "Rh": 21.5, "Pd": 19.8, "Sb": 23.3}}, "ground_state": {"method": "r²SCAN", "program": "our DFT code", "energy_above_hull_meV_per_atom": 16, "magnetic_order": "none"}, "run_times": {"this_property": ["Our DFT code, r²SCAN single point with Bader charges (10 atoms, 384 k-points): 44 s on 4 vCPUs (AMD EPYC)."]}}